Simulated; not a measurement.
{"formula": "Y2Pd6Sb3", "space_group": "P-62m", "property": "optical response and colour of a metal", "method": {"name": "r²SCAN", "program": "dft", "known_error": "In our tests on 21 metals, its reflectance near 633 nm missed the measured one by 4 percentage points in the median, but by 19 to 28 in copper, TiN and AuAl₂, and in an earlier test by 38 in VN."}, "notes": ["The spectrum is that of independent particles, without local fields or spin–orbit coupling. The free electrons' damping isn't calculated, but taken as 0.1 eV. The transitions between bands are smeared by 0.1 eV, and their lifetimes, which would smooth peaks and dips, are left out.", "A reflectance is a flat surface's at normal incidence, and the colour is that of its mirror reflection in daylight. They and ε are means over polarisations. The film is free-standing and has that mean ε, and the sunlight is AM1.5G. The sphere is far smaller than the wavelength, and a value for a range is a mean over photon energy.", "The lowest plasmon is taken as the first energy at which ε₁ rises through zero with an ε₂ under 2, or under 5 if that zero is sharp. The strongest peak of energy loss can lie far higher. Over 8 eV ε₁ often grazes zero, so the plasmon can be many eV wide, and another zero could have counted. Its energy hasn't been tested against measurement."], "structure": {"cell": {"a": 7.664, "c": 4.448}, "sites": [["Y", "2c", "1/3", "2/3", 0], ["Pd", "3f", 0.206, 0, 0], ["Pd", "3g", 0.7108, 0, 0.5], ["Sb", "3g", 0.3785, 0, 0.5]], "relaxed_in": "r²SCAN", "starting_structure": "a guess, made by putting other elements into a known structure and scaling its cell"}, "values": {"unscreened_plasma_energy_of_free_electrons_eV": 2.91, "polarisation_of_plasmon_and_onset": "none, as they are those of the mean ε", "lowest_plasmon_eV": 12.75, "interband_onset_eV": null, "reflectance_percent": {"450 nm": 48, "550 nm": 54, "633 nm": 55, "650 nm": 56}, "permittivity_at_633_nm": {"ε1": -2.4, "ε2": 18}, "interband_ε2": {"0.5 eV": 80, "0.75 eV": 45, "1 eV": 34, "1.25 eV": 34, "1.5 eV": 24, "2 eV": 18, "3 eV": 10, "5 eV": 5.2}, "plasmonic_quality_−ε1/ε2_at_633_nm": 0.13, "colour_CIELAB": {"L*": 79, "a*": -1, "b*": 6, "C*": 6}, "sunlight_absorbed_by_an_opaque_piece_percent": 42, "daylight_through_a_10_nm_film_percent": 28, "width_of_hyperbolic_range_eV": 0.0, "absorption_of_a_small_sphere_in_water_um2_per_um3": {"400 to 700 nm": 20, "700 to 1350 nm": 5.6}, "mean_interband_ε2_from_800_to_2500_nm": 39}, "ground_state": {"method": "r²SCAN", "program": "dft", "energy_above_hull_meV_per_atom": 148, "magnetic_order": "none"}, "notes_on_the_results": {"notes": ["The free electrons' plasma energy is 2.91 eV (2.9 across c and 3.0 along c). The mean ε₁ first rises through zero at 0.27 eV, but with an ε₂ of 111 that is too damped to count as a plasmon. The lowest zero that is sharp, or has little loss, is the plasmon at 12.75 eV. By axis, the lowest plasmons are: none under 8 eV (a zero at 0.27 eV is too damped) across c and 6.81 eV (a zero at 0.26 eV is too damped) along c.", "The mean ε₂ of the transitions between bands is already over 1 at 0.3 eV, the lowest energy that is looked at, so no onset is given. A clear window, in which it stays under 1 just above the plasmon, is looked for only where the plasmon lies under 5 eV.", "At 633 nm, by axis, ε is −5.0 + 18i across c and 2.9 + 18i along c. Depending on the polarisation, it reflects 58% across c and 50% along c, a contrast of 8 points.", "The absorption of a small sphere of it in water has no strong, clear peak between 0.5 and 5 eV, but rises to 65 μm² per μm³ by 5 eV. The sphere's plasmon needs ε₁ near −3.5 and a small ε₂.", "From 5.94 eV to 6.63 eV, ε₁ is negative for one polarisation and positive for another, and that is the widest of several such stretches. But to count as hyperbolic it has to be larger in size than ε₂ in both, and no such range is 0.05 eV wide. Within that stretch it comes nearest at 6.40 eV, where ε is 0.95 + 4.8i across c and −1.3 + 5.4i along c."]}, "run_times": {"this_property": ["r²SCAN single point with independent-particle optics (11 atoms, 360 k-points, 194 bands, k·p interpolation between the k-points): 2.1 min on 4 vCPUs (AMD EPYC)."]}}